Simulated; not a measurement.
{"formula": "TaVO5", "space_group": "Pnma", "property": "quasiparticle band gap", "method": {"name": "G₀W₀ from r²SCAN with the DFT code's correction for the incomplete basis, without phonons or spin–orbit coupling, but for the values that name the coupling", "program": "The DFT code, with the basis correction from", "known_error": "In our tests on 28 compounds of Ti, V or Cr, G₀W₀ from r²SCAN with the basis correction and the self-energy's diagonal alone missed 9 measured band gaps by 0.3 eV on average (by 6% in the median) and by 0.9 at worst, and was too wide in 7 and too narrow in 2. It lay from 0.27 eV below to 2.61 eV above the 19 measured optical gaps, which excitons can lower, and differed from them by 32% in the median. Spin–orbit coupling was included in 24 of those tests."}, "notes": ["For the gap with spin–orbit coupling, each band edge is moved as the coupling moves it in r²SCAN.", "Excitons absorb light below this gap: by some tens of meV in a covalent semiconductor, by up to several tenths of an eV in an oxide, and by 1 to 4 eV where molecular ions or separate groups, such as NO₂⁻ or VO₄³⁻, hold them.", "Coordinates of k are in the reciprocal axes of the conventional cell."], "caution": "Some of these results are doubtful; see the notes after them.", "values": {"band_gap_eV": 3.79, "gap_type": "indirect, but nearly direct", "valence_top_at": "zone-boundary point k = (0.5, 0, 0.5)", "conduction_bottom_at": "Γ", "least_direct_gap_eV": 3.81, "least_direct_gap_at": "Γ", "numerical_error_eV": 0.25, "quasiparticle_weight_at_valence_top": 0.72, "quasiparticle_weight_at_conduction_bottom": 0.75, "gap_between_the_same_states_in_r²SCAN_eV": 2.56, "gap_between_the_same_states_with_bare_exchange_eV": 13.6, "band_gap_with_spin_orbit_eV": 3.78, "least_direct_gap_with_spin_orbit_eV": 3.8}, "structure": {"cell": {"a": 11.895, "b": 5.55, "c": 6.974}, "sites": [["Ta", "4c", 0.0586, 0.25, 0.1573], ["V", "4c", 0.3456, 0.25, 0.9702], ["O", "4a", 0, 0, 0], ["O", "4c", 0.2046, 0.25, 0.0275], ["O", "4c", 0.423, 0.25, 0.1771], ["O", "8d", 0.1237, -0.0005, 0.342]], "relaxed_in": "r²SCAN", "starting_structure": "a measured one from the Crystallography Open Database"}, "ground_state": {"method": "r²SCAN", "program": "dft", "energy_above_hull_meV_per_atom": 0, "band_gap_eV": 2.56, "band_gap_with_spin_orbit_eV": 2.55, "magnetic_order": "none"}, "notes_on_the_results": {"notes": ["Other k-points, in another valley or along a flat band, lie so near an edge in energy that whether the gap is direct is too close to tell. Taken at face value, the valence band is 0.02 eV lower at the zone-boundary point k = (0, 0, 0.5) than at the zone-boundary point k = (0.5, 0, 0.5).", "On 16 k-points, with the screening and the empty bands cut off at 100 eV, G₀W₀'s gap is an unconverged 3.91 eV between the final edge states. Extrapolating the mesh, from 6 and 16 points, changes that by −0.01 eV. The DFT code's own correction for the incomplete basis, taken from two further runs on that finer mesh, one without it and one with it and with the program's own choice of bands and screening cutoff, changes it by −0.11 eV. The numerical error is about ±0.25 eV, mostly from the basis. The basis's share of that error isn't measured for this crystal, but is taken as 40% of the correction, and at least 0.25 eV.", "The compact d levels of V converge very slowly with the basis in GW, so where they form a band edge, the gap rests on the DFT code's correction for that basis, and may be off by a few tenths of an eV. Its accuracy isn't established for V, where the error may be larger.", "Spin–orbit coupling changes r²SCAN's gap by under 0.02 eV.", "As is usual, this G₀W₀ takes only the self-energy's diagonal, and linearises the quasiparticle equation. The weights Z are from the runs without the basis correction.", "The DFT code gives the quasiparticle levels and their correction for the basis, and our own scripts extrapolate them in k-points and interpolate them onto a denser mesh of k-points."]}, "run_times": {"this_property": ["G₀W₀@r²SCAN quasiparticle energies with their ground state (28 atoms, 6 k-points, 1,157 bands, 100 eV screening cutoff): 84 s on 4 vCPUs (AMD EPYC).", "G₀W₀@r²SCAN quasiparticle energies with their ground state (28 atoms, 16 k-points, 1,157 bands, 100 eV screening cutoff): 1.8 min on 16 vCPUs (AMD EPYC).", "r²SCAN single point with band energies (28 atoms, 24 k-points, bands at 3 k-points): 14 s on 4 vCPUs (AMD EPYC).", "G₀W₀@r²SCAN quasiparticle energies without the basis correction, with their ground state (28 atoms, 16 k-points, 1,157 bands, 100 eV screening cutoff): 3.7 min on 4 vCPUs (Intel Xeon).", "G₀W₀@r²SCAN quasiparticle energies with the basis correction, with their ground state (28 atoms, 16 k-points, 756 bands, 101 eV screening cutoff): 3.5 min on 4 vCPUs (Intel Xeon).", "r²SCAN+SOC single point with band energies (28 atoms, 24 k-points, with a search for the band edges over many further k-points): 4 s on one H100 GPU.", "Together these used 64 vCPU-minutes and 4 s of an H100."]}}